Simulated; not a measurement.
{"formula": "BaO", "space_group": "P6_3/mmc", "property": "electric field gradients and quadrupole couplings", "method": {"name": "r²SCAN", "program": "dft", "known_error": "In our tests on 74 crystals, 83 quadrupole couplings of various elements lay typically 10% from the measured ones, and within 25% four times in five, though small ones can be far off."}, "notes": ["The gradients are for atoms at rest. Vzz is the tensor's principal value of largest size. A coupling is the size of eQVzz/h, for the isotope's tabulated quadrupole moment Q (Stone, IAEA, INDC(NDS)-0833, 2021). A site's number counts its element's sites in the structure's order.", "The remaining notes are on the crystal's structure and ground state.", "The gap in r²SCAN is typically 20 to 30% too narrow, by our tests."], "values": {"sites": {"Ba1": {"Vzz_1e21_V_per_m2": -2.02, "asymmetry": 0.0, "isotope": "137Ba", "quadrupole_coupling_size_MHz": 11.5, "highest_NQR_line_MHz": 5.75}, "Ba2": {"Vzz_1e21_V_per_m2": -9.82, "asymmetry": 0.0, "isotope": "137Ba", "quadrupole_coupling_size_MHz": 56.0, "highest_NQR_line_MHz": 28.0}, "Ba3": {"Vzz_1e21_V_per_m2": -2.32, "asymmetry": 0.0, "isotope": "137Ba", "quadrupole_coupling_size_MHz": 13.3, "highest_NQR_line_MHz": 6.63}, "Ba4": {"Vzz_1e21_V_per_m2": -9.81, "asymmetry": 0.0, "isotope": "137Ba", "quadrupole_coupling_size_MHz": 56.0, "highest_NQR_line_MHz": 28.0}, "Ba5": {"Vzz_1e21_V_per_m2": -2.32, "asymmetry": 0.0, "isotope": "137Ba", "quadrupole_coupling_size_MHz": 13.3, "highest_NQR_line_MHz": 6.63}, "O1": {"Vzz_1e21_V_per_m2": -0.2, "asymmetry": 0.0, "Vzz_axis": "along c", "isotope": "17O", "quadrupole_coupling_size_MHz": 0.125, "highest_NQR_line_MHz": 0.037}, "O2": {"Vzz_1e21_V_per_m2": 0.034, "asymmetry": 0.01, "Vzz_axis": "along c", "isotope": "17O", "quadrupole_coupling_size_MHz": 0.021, "highest_NQR_line_MHz": 0.006}, "O3": {"Vzz_1e21_V_per_m2": -0.22, "asymmetry": 0.02, "Vzz_axis": "along c", "isotope": "17O", "quadrupole_coupling_size_MHz": 0.135, "highest_NQR_line_MHz": 0.04}, "O4": {"Vzz_1e21_V_per_m2": -0.2, "asymmetry": 0.01, "Vzz_axis": "along c", "isotope": "17O", "quadrupole_coupling_size_MHz": 0.126, "highest_NQR_line_MHz": 0.038}}}, "structure": {"cell": {"a": 3.865, "c": 52.048}, "sites": [["Ba", "2a", 0, 0, 0], ["Ba", "2c", "1/3", "2/3", 0.25], ["Ba", "4e", 0, 0, 0.1252], ["Ba", "4f", "1/3", "2/3", 0.0626], ["Ba", "4f", "1/3", "2/3", 0.6874], ["O", "4e", 0, 0, 0.2184], ["O", "4f", "1/3", "2/3", 0.1563], ["O", "4f", "1/3", "2/3", 0.531], ["O", "4f", "1/3", "2/3", 0.5942]], "relaxed_in": "r²SCAN", "starting_structure": "a calculated one from the Materials Project"}, "ground_state": {"method": "r²SCAN", "program": "dft", "energy_above_hull_meV_per_atom": 10, "magnetic_order": "none"}, "notes_on_the_results": {"notes": ["By Löwdin's projections, O1's p orbital along the axis of Vzz holds 1.66 electrons, and the two across it 1.66 each on average; O3's p orbital along the axis of Vzz holds 1.66 electrons, and the two across it 1.66 each on average; O4's p orbital along the axis of Vzz holds 1.66 electrons, and the two across it 1.66 each on average. These counts move charge from anions to cations, so they compare only between sites with like neighbours, and to about 0.03 electron. In our tests an imbalance of under 0.2 electron followed the gradient poorly.", "The remaining notes are on the crystal's structure and ground state.", "The crystal's relaxation began in space group Cmcm with 32 atoms in the primitive cell, and ended within 0.03 Å of the higher symmetry of space group P6_3/mmc.", "The crystal lies 10 meV per atom above another structure of this formula, a measured one (COD 9008599) in space group Fm-3m."]}, "run_times": {"this_property": ["r²SCAN single point with electric field gradients (32 atoms, 100 k-points): 25 s on 16 vCPUs (AMD EPYC).", "r²SCAN single point (32 atoms, 100 k-points): 29 s on 16 vCPUs (AMD EPYC).", "Together these used 14 vCPU-minutes."]}}